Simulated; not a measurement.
{"formula": "Nb3CrGa2C2", "space_group": "P3m1", "property": "magnetic moments under pressure", "method": {"name": "r²SCAN, from cells of slightly less and more volume with the shape and atoms relaxed, at 0 K", "program": "dft", "known_error": "In our tests of r²SCAN on three strongly magnetic metals, the net moment's fall with pressure was within 12% of the measured one in two of them, but three times too small in YFe₂, and in 29 crystals whose d ln m/d ln V was 1 or more, another meta-GGA found no magnetic order in half, and typically differed by a factor of two in the rest."}, "notes": ["The remaining notes are on the crystal's structure and ground state.", "r²SCAN puts the magnetic metals Cr, Fe and Co too low in energy beside many of their compounds, so one that has been made can seem unstable, most of all where that element is among its competing phases.", "r²SCAN can give a metal moments that are too large, or that the real one lacks, and can choose the wrong order."], "caution": "The crystal's structure or ground state is in some doubt; see the notes after the results.", "structure": {"cell": {"a": 3.097, "c": 13.391}, "sites": [["Nb", "1a", 0, 0, 0], ["Nb", "1a", 0, 0, 0.327], ["Nb", "1b", "1/3", "2/3", 0.5118], ["Cr", "1b", "1/3", "2/3", 0.8324], ["Ga", "1a", 0, 0, 0.6768], ["Ga", "1b", "1/3", "2/3", 0.163], ["C", "1c", "2/3", "1/3", 0.4199], ["C", "1c", "2/3", "1/3", 0.9019]], "relaxed_in": "r²SCAN", "starting_structure": "a calculated one from the Open Quantum Materials Database"}, "values": {"log_moment_slope_with_log_volume": 1.17, "hydrostatic_bulk_modulus_GPa": 174}, "ground_state": {"method": "r²SCAN", "program": "dft", "energy_above_hull_meV_per_atom": 55, "magnetic_order": "ferromagnetic", "kind_of_order_is_decided_in_this_method": false}, "notes_on_the_results": {"notes": ["With 2% less and more volume (steps of 0.02 in ln V), and the shape and atoms relaxed, in the same magnetic order, the pressure changes by +3.65 and −3.31 GPa, which is a bulk modulus of 174 GPa. Each 1% of volume changes a by 0.34% and c by 0.33%.", "The integral of the spin density's size, which is 0.37 μB per atom, changes by −2.35% when squeezed and by +2.35% when stretched, so d ln m/d ln V is 1.17. The net moment changes by −0.033 and +0.036 μB per formula unit.", "The remaining notes are on the crystal's structure and ground state.", "The magnetic order is undecided, since the lowest states are too close to rank with confidence."]}, "run_times": {"this_property": ["r²SCAN relaxation in a fixed cell, 5 runs (8 atoms, 972 k-points, spin-polarised): from 16 s (3 steps) to 47 s (4 steps) on 16 vCPUs, summing to 2.4 min."]}}